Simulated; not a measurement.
{"formula": "CsKSnF4", "space_group": "I4mm", "property": "refractive index and optical absorption", "method": {"name": "r²SCAN+rVV10 by independent particles, moved to HSE06's gap, without excitons, local fields, phonons or spin–orbit coupling", "program": "dft", "known_error": "In our tests on 54 crystals with direct gaps over 1.2 eV, it missed the refractive index measured below the gap by 3% on average, while Abbe numbers were about a quarter too high, and absorption near the edge was often only half the measured."}, "notes": ["Local fields would lower the index and the absorption most for light polarised perpendicular to its layers. In our tests on four layered semiconductors, that index less the one within the layers was 0.2 to 0.6 too high, so a large birefringence may be half the real one, and a small one many times too small or of the wrong sign.", "The onsets rest on HSE06's gap, which is too narrow in such halides, and leave out excitons, which lower a real edge and so take back part of that error. In our tests on five, that gap lay from 1.5 eV under the measured edge of absorption to 0.3 above it.", "Coordinates of k are in the reciprocal axes of the conventional cell.", "The remaining notes are on the crystal's structure and ground state.", "The gap of a halide in r²SCAN+rVV10 is typically 25 to 35% too narrow, by our tests."], "caution": "Some of these results are doubtful; see the notes after them.", "structure": {"cell": {"a": 4.27, "c": 16.836}, "sites": [["Cs", "2a", 0, 0, 0], ["K", "2a", 0, 0, 0.3262], ["Sn", "2a", 0, 0, 0.6937], ["F", "2a", 0, 0, 0.4733], ["F", "2a", 0, 0, 0.8182], ["F", "4b", 0, 0.5, 0.2282]], "relaxed_in": "r²SCAN+rVV10", "starting_structure": "a calculated one from the Alexandria database"}, "values": {"refractive_index_at_long_wavelengths": 1.6, "electronic_permittivity": 2.57, "refractive_index_at_589_nm": 1.63, "refractive_index_at_589_nm_by_polarisation": {"across c": 1.66, "along c": 1.59}, "birefringence_at_long_wavelengths": 0.055, "birefringence_at_589_nm": 0.068, "abbe_number": 26, "onset_of_direct_absorption_at_1_per_μm_eV": 4.94, "onset_above_band_gap_eV": 0.28, "onset_of_direct_absorption_at_10_per_μm_eV": 4.98, "direct_absorption_at_589_nm_per_μm": 0, "efficiency_of_an_ideal_solar_cell_0.5_μm_thick_by_direct_absorption_percent": 0.0}, "ground_state": {"method": "r²SCAN+rVV10", "program": "dft", "energy_above_hull_meV_per_atom": 75, "magnetic_order": "none"}, "notes_on_the_results": {"notes": ["Every transition is moved up by 0.65 eV, which makes the least direct gap 4.94 eV, as in HSE06. The band gap in HSE06 is 4.65 eV, and without phonons nothing is absorbed between the two.", "The transition across r²SCAN+rVV10's least direct gap, at the zone-boundary point k = (0.5, 0.5, 0), is allowed: its Kane energy 2|p|²/m is 2.26 eV, as a mean over polarisations (3.4 across c and 0.00 along c). Another strong transition lies only 0.12 eV higher, and isn't counted.", "Some polarisation reaches 1 per μm at 4.94 eV, and at 5.14 eV all of them do, a spread of 0.21 eV. By axis, it is first reached at 4.94 eV across c and 5.14 eV along c.", "Up to 12 eV, the mean ε₂, smoothed by 0.1 eV, has peaks of 3.9 at 5.2 eV, 2.5 at 6.8 eV and 1.4 at 9.4 eV.", "Spin–orbit coupling, which is left out, narrows the least direct gap by 0.06 eV, and may move the onsets by as much."]}, "run_times": {"this_property": ["HSE06 single point with band energies (7 atoms, 75 k-points, bands at 4 k-points): 15 s on 16 vCPUs (Intel Xeon).", "r²SCAN+rVV10 single point with independent-particle optics (7 atoms, 100 k-points, 50-point k-mesh for the optics, 60 bands, k·p interpolation between the k-points): 32 s on 4 vCPUs (Intel Xeon).", "r²SCAN+rVV10 single point with independent-particle optics (7 atoms, 100 k-points, 1 k-point for the optics, 16 empty bands): 30 s on 4 vCPUs (Intel Xeon).", "Together these used 8.1 vCPU-minutes."]}}